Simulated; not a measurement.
{"formula": "ErPdSn", "space_group": "Pnma", "property": "Bader charges", "method": {"name": "r²SCAN, with Bader's analysis of the density", "program": "our DFT code", "known_error": "In our tests on ten compounds of lanthanides with 4f in the core, our DFT code's charge on the lanthanide was 0.03 to 0.08 e higher than VASP's, and no other element's differed by more."}, "notes": ["A Bader charge is not an oxidation state: in a salt it's usually smaller, and in an alloy it also counts how the atoms share the space.", "Our own script averages the atoms' charges, and gives any maximum of the density on a bond between two like atoms of a non-metal or metalloid to those atoms.", "Electrons between the atoms, as in an electride, count as an atom's unless the density has a maximum there.", "The values leave out spin–orbit coupling.", "The remaining notes are on the crystal's structure and ground state.", "A real form can lie above another if it is made at high pressure or temperature. DFT can also misrank two forms, as r²SCAN puts rutile above anatase, and hcp Co above bcc.", "Er is calculated as trivalent, with its 4f electrons held in the core, so their moment and levels are left out. Its PAW file is pslibrary's, regenerated with an added f projector that was set by agreement with VASP.", "The ground state's values with spin–orbit coupling are our DFT code's without it, plus the changes that VASP finds in r²SCAN, since our DFT code can't add it with our PAW files that hold 4f electrons in the core."], "values": {"mean_charges_e": {"Er": 1.63, "Pd": -1.22, "Sn": -0.41}, "mean_basin_volumes_Å3": {"Er": 16.6, "Pd": 23.5, "Sn": 24.4}}, "structure": {"cell": {"a": 7.116, "b": 4.597, "c": 7.888}, "sites": [["Er", "4c", 0.0092, 0.25, 0.2081], ["Pd", "4c", 0.2962, 0.25, 0.9172], ["Sn", "4c", 0.1976, 0.25, 0.5884]], "relaxed_in": "r²SCAN", "starting_structure": "a calculated one from the Materials Project"}, "ground_state": {"method": "r²SCAN", "program": "our DFT code", "energy_above_hull_meV_per_atom": 14, "magnetic_order_without_4f_moments": "none"}, "notes_on_the_results": {"notes": ["The remaining notes are on the crystal's structure and ground state.", "The crystal lies 14 meV per atom above another structure of this formula, one from the Materials Project in space group P-62m."]}, "run_times": {"this_property": ["Our DFT code, r²SCAN single point with Bader charges (12 atoms, 360 k-points): 20 s on 16 vCPUs (AMD EPYC)."]}}